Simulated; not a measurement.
{"formula": "Rb2TlSb", "space_group": "P2_1/m", "property": "effective masses", "method": {"name": "r²SCAN+rVV10 without spin–orbit coupling or phonons, as the bare bands' conductivity masses, averaged over each edge's carriers at 300 K", "program": "The DFT code and BoltzTraP2 26.3.1", "known_error": "In our tests against HSE06 with spin–orbit coupling, r²SCAN's mean masses were 8% off for the electrons of 12 semiconductors and 13% off for the holes of nine, which were mostly too light."}, "notes": ["A carrier's mass is the harmonic mean over directions.", "The distance to the next band is the least at one k-point, among the states within 0.1 eV of the edge.", "Spin–orbit coupling on its heavy atoms can change the masses markedly.", "Coordinates of k are in the reciprocal axes of the conventional cell.", "The remaining notes are on the crystal's structure and ground state.", "Without spin–orbit coupling, a narrow gap in r²SCAN+rVV10 of a compound of Sb, Te, Hg or Tl can be too wide as well as too narrow."], "values": {"electron_mass_mₑ": 0.65, "electron_masses_by_direction_mₑ": {"at 16° from a": 0.48, "along b": 0.58, "at 16° from the normal to the ab plane": 1.3}, "electron_density_of_states_mass_mₑ": 1.1, "effective_density_of_conduction_states_at_300_K_per_cm3": 2.8e+19, "conduction_bottom_at": "near k = (0.3, 0, −0.13)", "distance_to_the_next_conduction_band_eV": 0.27, "hole_mass_mₑ": 1.2, "hole_masses_by_direction_mₑ": {"at 19° from a": 0.61, "along b": 1.5, "at 19° from the normal to the ab plane": 6.7}, "hole_density_of_states_mass_mₑ": 3.4, "effective_density_of_valence_states_at_300_K_per_cm3": 1.5e+20, "valence_top_at": "near k = (0.3, 0, −0.13)", "distance_to_the_next_valence_band_eV": 0.02}, "structure": {"cell": {"a": 7.374, "b": 4.733, "c": 10.482, "beta": 109.55}, "sites": [["Rb", "2e", 0.2119, 0.25, 0.4254], ["Rb", "2e", 0.7318, 0.25, 0.927], ["Tl", "2e", 0.643, 0.25, 0.2818], ["Sb", "2e", 0.1529, 0.25, 0.7834]], "relaxed_in": "r²SCAN+rVV10", "starting_structure": "a calculated one from the Alexandria database"}, "ground_state": {"method": "r²SCAN+rVV10", "program": "dft", "energy_above_hull_meV_per_atom": 0, "magnetic_order": "none"}, "run_times": {"this_property": ["r²SCAN+rVV10 single point with band energies, 6 runs (8 atoms, 80 k-points): from 7 s (bands at 53 k-points) to 14 s (bands at 320 k-points) on 16 vCPUs (AMD EPYC), summing to 58 s.", "r²SCAN+rVV10 single point with band energies (8 atoms, 80 k-points, bands at 2 k-points): 11 s on 4 vCPUs (AMD EPYC).", "BoltzTraP2, band interpolation and Boltzmann transport (8 atoms, 5 bands, 726 irreducible k-points): 27 s on 4 vCPUs (Intel Xeon).", "Together these used 18 vCPU-minutes."]}}